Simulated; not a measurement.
{"series": "Guests in place of Al at the (211) twin boundary of CuAl2 (θ phase)", "what_changes": "the guest", "about": "These values are gathered from the members' own records, and the series may have further members that aren't given here. A pair of members is compared in the methods that have both. The methods disagree on it if two put it in opposite orders, each by more than any stated margin, and it's otherwise too close to tell if one is within that margin. Signs are counted likewise. A percentage is null where the mean size is within the margin. Agreement between methods doesn't show that they're right.", "quantities": [{"quantity": "segregation energy, in eV: the guest's lowest form at the boundary less its lowest in the bulk, so negative where it's bound", "methods_and_checks": [{"for": ["Mg in place of Al", "Si in place of Al", "P in place of Al", "S in place of Al", "Cl in place of Al", "Ti in place of Al", "Ni in place of Al", "Cu in place of Al", "Zn in place of Al", "Ge in place of Al", "Zr in place of Al", "Mo in place of Al", "Ru in place of Al", "Pd in place of Al", "Ag in place of Al", "In in place of Al", "Sn in place of Al", "Ta in place of Al", "W in place of Al"], "about": "r²SCAN relaxations, from a learned potential's search, with the other methods as single points on those structures, scaled to their own lattices. They're at 0 K, with one guest in a small periodic cell. A guest is kept to its named sort of site, in the bulk too, though it may prefer another. In our tests on 6 cases in conducting compounds, twice the area moved the lowest segregation energy by 0.03 eV on average (3% of the mean size, and at most 0.05 eV), and the change in the work of separation by 0.02 eV on average (2% of the mean size, and at most 0.03 eV). Harder searches on other potentials found a form over 0.05 eV lower, in the bulk or at the boundary, in 1 of 20 random cases, and on the faces in 1 of 20. The wider cells were of NiAl, RuAl and TiN, the searches were in those, ZrN and TaN, and neither had a silicide or an antisite. Too few measurements could be compared to pass or fail our segregation energies in conducting compounds. Against the only one, a loosely measured free energy in NiAl, r²SCAN bound the guest too strongly, by 438% of the measured size."}, {"for": ["Mn in place of Al", "Co in place of Al"], "about": "r²SCAN relaxations, from a learned potential's search, with the other methods as single points on those structures, scaled to their own lattices. They're at 0 K, with one guest in a small periodic cell. A guest is kept to its named sort of site, in the bulk too, though it may prefer another. In our tests on 6 cases in conducting compounds, twice the area moved the lowest segregation energy by 0.03 eV on average (3% of the mean size, and at most 0.05 eV), and the change in the work of separation by 0.02 eV on average (2% of the mean size, and at most 0.03 eV). Harder searches on other potentials found a form over 0.05 eV lower, in the bulk or at the boundary, in 1 of 20 random cases, and on the faces in 1 of 20. The wider cells were of NiAl, RuAl and TiN, the searches were in those, ZrN and TaN, and neither had a silicide or an antisite. Too few measurements could be compared to pass or fail our segregation energies in conducting compounds. Against the only one, a loosely measured free energy in NiAl, r²SCAN bound the guest too strongly, by 438% of the measured size."}], "members": [{"member": "Mg in place of Al", "r²SCAN": -0.3, "PBEsol": -0.28, "RPBE": -0.29}, {"member": "Si in place of Al", "r²SCAN": -0.09, "PBEsol": -0.08, "RPBE": -0.08}, {"member": "P in place of Al", "r²SCAN": -0.34, "PBEsol": -0.3, "RPBE": -0.29}, {"member": "S in place of Al", "r²SCAN": -0.37, "PBEsol": -0.34, "RPBE": -0.31}, {"member": "Cl in place of Al", "r²SCAN": -0.69, "PBEsol": -0.79, "RPBE": -0.69}, {"member": "Ti in place of Al", "r²SCAN": -0.57, "PBEsol": -0.57, "RPBE": -0.54}, {"member": "Mn in place of Al", "r²SCAN": -0.42, "PBEsol": -0.47, "RPBE": -0.43}, {"member": "Co in place of Al", "r²SCAN": -0.75, "PBEsol": -0.9, "RPBE": -0.87}, {"member": "Ni in place of Al", "r²SCAN": -0.76, "PBEsol": -0.78, "RPBE": -0.71}, {"member": "Cu in place of Al", "r²SCAN": -0.49, "PBEsol": -0.46, "RPBE": -0.43}, {"member": "Zn in place of Al", "r²SCAN": -0.23, "PBEsol": -0.22, "RPBE": -0.19}, {"member": "Ge in place of Al", "r²SCAN": -0.02, "PBEsol": 0.0, "RPBE": 0.01}, {"member": "Zr in place of Al", "r²SCAN": -0.39, "PBEsol": -0.47, "RPBE": -0.4}, {"member": "Mo in place of Al", "r²SCAN": -0.88, "PBEsol": -0.87, "RPBE": -0.84}, {"member": "Ru in place of Al", "r²SCAN": -1.12, "PBEsol": -1.03, "RPBE": -1.05}, {"member": "Pd in place of Al", "r²SCAN": -0.69, "PBEsol": -0.59, "RPBE": -0.63}, {"member": "Ag in place of Al", "r²SCAN": -0.38, "PBEsol": -0.36, "RPBE": -0.34}, {"member": "In in place of Al", "r²SCAN": -0.2, "PBEsol": -0.18, "RPBE": -0.18}, {"member": "Sn in place of Al", "r²SCAN": -0.12, "PBEsol": -0.1, "RPBE": -0.1}, {"member": "Ta in place of Al", "r²SCAN": -0.65, "PBEsol": -0.63, "RPBE": -0.6}, {"member": "W in place of Al", "r²SCAN": -0.81, "PBEsol": -0.79, "RPBE": -0.76}], "agreement": {"margin": 0.05, "PBEsol against r²SCAN": {"on_each_member's_sign": {"agree": 20, "disagree": 0, "too_close_to_tell": 1}, "on_each_pair's_order": {"agree": 186, "disagree": 1, "too_close_to_tell": 23}, "mean_difference": 0.00286, "mean_absolute_difference_as_percent_of_the_mean_size": 8.4, "mean_absolute_difference_in_changes_between_members_as_percent_of_their_mean_size": 17.6}, "RPBE against r²SCAN": {"on_each_member's_sign": {"agree": 20, "disagree": 0, "too_close_to_tell": 1}, "on_each_pair's_order": {"agree": 186, "disagree": 1, "too_close_to_tell": 23}, "mean_difference": 0.0262, "mean_absolute_difference_as_percent_of_the_mean_size": 8.1, "mean_absolute_difference_in_changes_between_members_as_percent_of_their_mean_size": 11.9}}}, {"quantity": "change in the ideal work of separation, in eV for each guest, when the boundary is parted into two free faces, with the guest in its lowest form on or just under either face", "methods_and_checks": [{"for": ["Mg in place of Al", "Si in place of Al", "P in place of Al", "S in place of Al", "Cl in place of Al", "Ti in place of Al", "Ni in place of Al", "Cu in place of Al", "Zn in place of Al", "Ge in place of Al", "Zr in place of Al", "Mo in place of Al", "Ru in place of Al", "Pd in place of Al", "Ag in place of Al", "In in place of Al", "Sn in place of Al", "Ta in place of Al", "W in place of Al"], "about": "r²SCAN relaxations, from a learned potential's search, with the other methods as single points on those structures, scaled to their own lattices. They're at 0 K, with one guest in a small periodic cell. A guest is kept to its named sort of site, in the bulk too, though it may prefer another. In our tests on 6 cases in conducting compounds, twice the area moved the lowest segregation energy by 0.03 eV on average (3% of the mean size, and at most 0.05 eV), and the change in the work of separation by 0.02 eV on average (2% of the mean size, and at most 0.03 eV). Harder searches on other potentials found a form over 0.05 eV lower, in the bulk or at the boundary, in 1 of 20 random cases, and on the faces in 1 of 20. The wider cells were of NiAl, RuAl and TiN, the searches were in those, ZrN and TaN, and neither had a silicide or an antisite. Too few measurements could be compared to pass or fail our changes to cohesion in conducting compounds. r²SCAN had the right sign for 0 of 2 guests that mechanical tests find to strengthen NiAl's boundaries, or for 2 of 2 with the guest left where the cut finds it. No other compound was checked."}, {"for": ["Mn in place of Al", "Co in place of Al"], "about": "r²SCAN relaxations, from a learned potential's search, with the other methods as single points on those structures, scaled to their own lattices. They're at 0 K, with one guest in a small periodic cell. A guest is kept to its named sort of site, in the bulk too, though it may prefer another. In our tests on 6 cases in conducting compounds, twice the area moved the lowest segregation energy by 0.03 eV on average (3% of the mean size, and at most 0.05 eV), and the change in the work of separation by 0.02 eV on average (2% of the mean size, and at most 0.03 eV). Harder searches on other potentials found a form over 0.05 eV lower, in the bulk or at the boundary, in 1 of 20 random cases, and on the faces in 1 of 20. The wider cells were of NiAl, RuAl and TiN, the searches were in those, ZrN and TaN, and neither had a silicide or an antisite. Too few measurements could be compared to pass or fail our changes to cohesion in conducting compounds. r²SCAN had the right sign for 0 of 2 guests that mechanical tests find to strengthen NiAl's boundaries, or for 2 of 2 with the guest left where the cut finds it. No other compound was checked."}], "members": [{"member": "Mg in place of Al", "r²SCAN": -0.11, "PBEsol": -0.18, "RPBE": -0.07}, {"member": "Si in place of Al", "r²SCAN": -0.07, "PBEsol": -0.01, "RPBE": -0.07}, {"member": "P in place of Al", "note": "A form on the faces that relaxed about 0.1 eV lower isn't counted, since in it the guest or a host's atom moved to the other element's site.", "r²SCAN": -0.76, "PBEsol": -0.53, "RPBE": -0.78}, {"member": "S in place of Al", "r²SCAN": -1.91, "PBEsol": -1.74, "RPBE": -1.86}, {"member": "Cl in place of Al", "r²SCAN": -2.58, "PBEsol": -2.32, "RPBE": -2.42}, {"member": "Ti in place of Al", "r²SCAN": 0.55, "PBEsol": 0.54, "RPBE": 0.51}, {"member": "Mn in place of Al", "r²SCAN": 0.28, "PBEsol": 0.29, "RPBE": 0.27}, {"member": "Co in place of Al", "r²SCAN": 0.08, "PBEsol": 0.08, "RPBE": 0.01}, {"member": "Ni in place of Al", "r²SCAN": 0.0, "PBEsol": 0.08, "RPBE": -0.06}, {"member": "Cu in place of Al", "r²SCAN": -0.04, "PBEsol": -0.03, "RPBE": -0.09}, {"member": "Zn in place of Al", "r²SCAN": -0.19, "PBEsol": -0.18, "RPBE": -0.26}, {"member": "Ge in place of Al", "r²SCAN": -0.4, "PBEsol": -0.34, "RPBE": -0.4}, {"member": "Zr in place of Al", "r²SCAN": 0.31, "PBEsol": 0.41, "RPBE": 0.32}, {"member": "Mo in place of Al", "r²SCAN": 0.68, "PBEsol": 0.68, "RPBE": 0.62}, {"member": "Ru in place of Al", "r²SCAN": 0.41, "PBEsol": 0.41, "RPBE": 0.25}, {"member": "Pd in place of Al", "r²SCAN": -0.02, "PBEsol": -0.01, "RPBE": -0.09}, {"member": "Ag in place of Al", "r²SCAN": -0.27, "PBEsol": -0.23, "RPBE": -0.35}, {"member": "In in place of Al", "r²SCAN": -0.63, "PBEsol": -0.57, "RPBE": -0.65}, {"member": "Sn in place of Al", "r²SCAN": -0.85, "PBEsol": -0.75, "RPBE": -0.78}, {"member": "Ta in place of Al", "r²SCAN": 0.62, "PBEsol": 0.6, "RPBE": 0.56}, {"member": "W in place of Al", "r²SCAN": 0.66, "PBEsol": 0.63, "RPBE": 0.59}], "agreement": {"margin": 0.05, "PBEsol against r²SCAN": {"on_each_member's_sign": {"agree": 17, "disagree": 0, "too_close_to_tell": 4}, "on_each_pair's_order": {"agree": 195, "disagree": 0, "too_close_to_tell": 15}, "mean_difference": 0.051, "mean_absolute_difference_as_percent_of_the_mean_size": 11.6, "mean_absolute_difference_in_changes_between_members_as_percent_of_their_mean_size": 10.5}, "RPBE against r²SCAN": {"on_each_member's_sign": {"agree": 17, "disagree": 0, "too_close_to_tell": 4}, "on_each_pair's_order": {"agree": 192, "disagree": 1, "too_close_to_tell": 17}, "mean_difference": -0.0243, "mean_absolute_difference_as_percent_of_the_mean_size": 10.2, "mean_absolute_difference_in_changes_between_members_as_percent_of_their_mean_size": 8.5}}}]}